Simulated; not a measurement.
{"formula": "Ca2ScNbO6", "space_group": "P2_1/c", "property": "relaxed structure and formation energy", "method": {"name": "r²SCAN", "program": "dft", "known_error": "On oxides and halides in our tests, it missed measured formation enthalpies by 0.07 eV per atom and volumes by 1% on average. Its competing phases and elements may have used one too. Put on one zero, their energies agreed within 0.13 meV per atom in nine of ten, but about one magnetic run in fifty ended in another state."}, "notes": ["A learned potential took the relaxation's first steps, and DFT finished it. No distortion of lower symmetry was looked for, except any that an order of spins or orbitals brings, so the crystal may be unstable against one.", "The hull is built from a list of measured and predicted phases of these elements, in the same method. Most of those were relaxed by a learned potential and then loosely by DFT, which in a few left the potential's cell as it was.", "In our tests the cohesive energies of 22 transition metals missed by 0.4 eV per atom on average, and a compound carries its elements' errors in proportion.", "A label such as O1 counts that element's sites, in the structure's order.", "The formation energy is relative to fcc Ca, hcp Sc (ferromagnetic in r²SCAN, unlike the real metal; the moments lower that metal by about 40 meV per Sc atom), bcc Nb and O₂ molecules.", "Our list of phases has no other structure of this formula, so none was compared.", "The relaxed crystal is itself among the listed phases, one from the Materials Project.", "In a wide-gap oxide of Ti, V, Nb, Ta, Mo or W, the gap in r²SCAN is typically 0 to 15% below the measured edge of absorption, by our tests."], "structure": {"cell": {"a": 5.485, "b": 5.658, "c": 9.581, "beta": 124.96}, "sites": [["Ca", "4e", 0.2615, 0.0516, 0.7486], ["Sc", "2a", 0, 0, 0], ["Nb", "2d", 0.5, 0, 0.5], ["O", "4e", 0.1591, 0.0339, 0.2571], ["O", "4e", 0.2576, 0.6962, 0.0495], ["O", "4e", 0.3604, 0.2104, 0.0539]], "relaxed_in": "r²SCAN", "before_relaxation": {"source": "a calculated one from the Materials Project", "space_group": "P2_1/c", "cell": {"a": 5.536, "b": 5.727, "c": 9.681, "beta": 124.85}, "sites": [["Ca", "4e", 0.2627, 0.0528, 0.7492], ["Sc", "2a", 0, 0, 0], ["Nb", "2d", 0.5, 0, 0.5], ["O", "4e", 0.1574, 0.0334, 0.2565], ["O", "4e", 0.2581, 0.6965, 0.0511], ["O", "4e", 0.3599, 0.2091, 0.0543]]}}, "values": {"formation_energy_eV_per_atom": -3.421, "energy_above_hull_meV_per_atom": 0, "cohesive_energy_eV_per_atom": 6.59, "band_gap_eV": 3.84, "gap_is_direct": true, "least_direct_gap_eV": 3.84, "density_g_per_cm3": 4.28, "volume_Å3_per_atom": 12.18, "magnetic_order": "none", "dimensions_of_bonding": 3, "is_polar": false, "nearest_neighbours_Å": {"Nb–O": 1.99, "Sc–O": 2.1, "Ca–O": 2.33}, "neighbours": {"Ca": "8 O at 2.33 to 2.80 Å [1 more O at 3.25 Å]", "Sc": "6 O at 2.10 Å [ScO₆ octahedron]", "Nb": "6 O (4 at 1.99 and 2 at 2.00 Å) [NbO₆ octahedron]", "O1": "1 Nb at 1.99 Å, 1 Sc at 2.10 Å and 2 Ca at 2.33 and 2.42 Å", "O2": "1 Nb at 1.99 Å, 1 Sc at 2.10 Å (Nb–O–Sc 149°) and 3 Ca (1 at 2.36, 1 at 2.62 and 1 at 2.76 Å)", "O3": "1 Nb at 2.00 Å, 1 Sc at 2.10 Å (Nb–O–Sc 148°) and 3 Ca (1 at 2.36, 1 at 2.60 and 1 at 2.80 Å)"}, "shortest_distances_of_other_pairs_Å": {"Ca–Sc": 3.2, "Ca–Nb": 3.22, "Ca–Ca": 3.84, "Sc–Nb": 3.93}, "lowest_mixture_of_other_formulas": [{"formula": "Ca4Nb2O9", "space_group": "P2_1/c", "share_of_atoms": 0.75, "formation_energy_eV_per_atom": -3.243, "structure_is_from": "the Materials Project"}, {"formula": "Sc2O3", "space_group": "Ia-3", "share_of_atoms": 0.25, "formation_energy_eV_per_atom": -3.857, "structure_is_from": "the Materials Project"}], "energy_above_that_mixture_meV_per_atom": -25}, "notes_on_the_results": {"notes": ["Through its 8 O, Ca shares faces with 1 Sc and 1 Nb, edges with 4 Ca, 2 Sc and 2 Nb, and corners with 6 Ca, 1 Sc and 1 Nb. Through its 6 O, Sc shares faces with 2 Ca, edges with 4 Ca, and corners with 2 Ca and 6 Nb. Through its 6 O, Nb shares faces with 2 Ca, edges with 4 Ca, and corners with 2 Ca and 6 Sc.", "No moments survive from a start with parallel spins.", "The band gap is direct, at Γ."]}, "run_times": {"relaxation_and_ground_state": ["r²SCAN single point (20 atoms, 36 k-points, spin-polarised): 18 s on 4 vCPUs (AMD EPYC).", "r²SCAN single point (20 atoms, 150 k-points): 10 s on 16 vCPUs (AMD EPYC).", "r²SCAN relaxation (20 atoms, 36 k-points, 5 steps): 8 s on 16 vCPUs (AMD EPYC).", "r²SCAN single point with band energies (20 atoms, 36 k-points, bands at 91 k-points): 11 s on 16 vCPUs (AMD EPYC).", "r²SCAN single point with band energies (20 atoms, 36 k-points, bands at 21 k-points): 17 s on 4 vCPUs (AMD EPYC).", "Together these used 10 vCPU-minutes."]}}